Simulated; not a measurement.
{"formula": "AuCl", "space_group": "I4_1/amd", "property": "point defect", "of": {"defect": "S on Cl's site"}, "method": {"name": "DD-RSH-CAM supercell at one k-point, with the atoms held where r²SCAN+rVV10 left them after a search in PBEsol, and corrected for its size", "program": "VASP 6.6.1, with our DFT code for the band gap and the permittivities, and pydefect 0.10.1 for the correction", "known_error": "Four deep acceptors' levels were 0.4 to 1.2 eV deeper than measured."}, "notes": ["Charges from +1 to −1 were calculated, in a supercell of 48 atoms whose images lie 10.9 Å apart. There, at one mean-value k-point, away from Γ, VASP relaxed nine defect structures with PBEsol, and then, with r²SCAN+rVV10, the best at each charge that the defect held. A relaxation stops, often at its first step in the second functional, once it is predicted to gain under 4 meV more in the first or 8 meV in the second, and that gain is counted. One that runs out of steps may have up to 50 meV left. The size correction (after Kumagai and Oba) uses a static permittivity of 5.6 to 5.7 by axis.", "Only the nearest neighbours are listed, so longer bonds may be left out.", "The remaining notes are on the crystal's structure and ground state.", "In our tests on compounds of Rh, Ir, Pd, Pt or Au with oxygen or a halogen, the gap in r²SCAN+rVV10 was typically 30 to 50% narrower than HSE06's, which may itself be too wide.", "With spin–orbit coupling a gap in r²SCAN+rVV10 is usually too narrow, so it needn't be nearer the real one than the gap without."], "values": {"host_band_gap_eV": 3.03, "stable_charges": [0, -1], "transition_levels": [{"charges": "0/-1", "above_valence_band_eV": 1.63, "below_conduction_band_eV": 1.41}]}, "structure": {"origin_choice": 2, "cell": {"a": 6.723, "c": 8.588}, "sites": [["Au", "8c", 0, 0, 0], ["Cl", "8e", 0, 0.25, 0.1844]], "relaxed_in": "r²SCAN+rVV10", "starting_structure": "a calculated one from the Materials Project"}, "ground_state": {"method": "r²SCAN+rVV10", "program": "our DFT code", "energy_above_hull_meV_per_atom": 9, "magnetic_order": "none"}, "notes_on_the_results": {"notes": ["VASP then ran DD-RSH-CAM on three of the defect's structures and on the perfect cell, with the atoms held. Those are the states that were stable in r²SCAN or might become so, and the hybrid hasn't tested any other charge. The valence-band top is the perfect cell's highest level, moved by r²SCAN's step from its k-point to the true top, and the gap of 3.0 eV is DD-RSH-CAM's by our DFT code. These values leave out spin–orbit coupling, which narrows the ground state's gap by 0.36 eV. DD-RSH-CAM's share of exact exchange falls from 100% at short range to 19% at long range, which is the inverse of the crystal's electronic permittivity, and is half way between at 0.4 Å. Where a band edge is made of d levels whose shell isn't full, DD-RSH-CAM's gap can be far too wide: by 1 to 3 eV in the monoxides from MnO to NiO (Liu et al., 2020, J. Phys.: Condens. Matter 32, 015502). In our tests it is 0.7 eV too wide in TiO₂, whose shell is empty, and in LiCoO₂, whose cobalt has no moment, it is 6.5 eV where HSE06 gives 4.2.", "As the Fermi level rises through the gap, the defect's charge goes from 0 to −1. (0/−1) lies 1.63 eV above the valence-band top and 1.41 eV below the conduction-band bottom. No positive state was found to be stable in the gap.", "Counting from the valence-band top, the study from r²SCAN+rVV10's energies, in HSE06's gap of 2.1 eV, has (0/−1) at 1.07 eV. That puts (0/−1) 1.08 eV below HSE06's conduction-band bottom.", "At a charge of −1, it has 2 Au at 2.27 Å, where Cl had 2 Au at 2.31 Å. At a charge of 0, with one unpaired electron and 74% of the atoms' spin on one S, it has 2 Au at 2.24 Å, where Cl had 2 Au at 2.31 Å."]}, "run_times": {"this_property": ["Our DFT code, r²SCAN DFPT permittivity and Born charges with their ground state (8 atoms, 72 k-points, 6×6×6 k-mesh for the density and further k-points of its own for the field's response): 85 s on 4 vCPUs (AMD EPYC).", "Our DFT code, RPA@r²SCAN dielectric matrix at one q-point with its ground state (8 atoms, 4 k-points, 810 empty bands, 150 eV screening cutoff): 9 s on 16 vCPUs (AMD EPYC).", "Our DFT code, DD-RSH-CAM single point (8 atoms, 75 k-points): 25 s on 16 vCPUs (AMD EPYC).", "Our DFT code, DD-RSH-CAM's screened stand-in single point with band energies (8 atoms, 75 k-points, bands at 1 k-point): 30 s on 16 vCPUs (AMD EPYC).", "Our DFT code, r²SCAN single point, 2 runs (8 atoms): 6 s (75 k-points) and 8 s (192 k-points) on 4 vCPUs (AMD EPYC).", "Our DFT code, r²SCAN single point with band energies, 2 runs (8 atoms, 75 k-points): 6 s (bands at 3 k-points) and 9 s (bands at 59 k-points) on 4 vCPUs (AMD EPYC).", "Our DFT code, HSE06 single point with band energies (8 atoms, 75 k-points, bands at 1 k-point): 33 s on 16 vCPUs (AMD EPYC).", "Our DFT code, r²SCAN single point with band energies (8 atoms, 5×5×5 k-mesh, bands at 4 k-points): 6 s on 4 vCPUs (AMD EPYC).", "Our DFT code, r²SCAN DFPT Γ-point phonons, permittivity and Born charges with their ground state (8 atoms, 72 k-points, 6×6×6 k-mesh for the density and further k-points of its own for the field's response): 42 s on 16 vCPUs (AMD EPYC).", "pydefect, finite-size charge corrections, 11 runs: 2 to 3 s each on 4 vCPUs, summing to 23 s.", "Its runs, timed or not, include those on the perfect crystal, and the semilocal search for the defect's structures."]}}